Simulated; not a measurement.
{"series": "A molecule breaks one of a surface atom's bonds (the proton's relay: none; the surface: Si(100)-(2×1), with one H on each dimer atom; the site: 1; the bond: to *SiH (a dimer bond); the atom's end groups: (CH₃); the atom's bonds to the solid: 3)", "what_changes": "the etchant", "about": "These values are gathered from the members' own records, and the series may have further members that aren't given here. A pair of members is compared in the methods that have both. The methods disagree on it if two put it in opposite orders, each by more than any stated margin, and it's otherwise too close to tell if one is within that margin. Signs are counted likewise. A percentage is null where the mean size is within the margin. Agreement between methods doesn't show that they're right.", "quantities": [{"quantity": "the barrier from the lowest earlier minimum on the surface to the saddle, in eV", "methods_and_checks": ["Plane-wave PAW DFT on slabs in VASP 6.6.1, with no zero-point terms. A learned potential proposed the structures, r²SCAN+rVV10 converged them, and any other method is a single point on those. Where 17 saddles from the same search were set against experiments, mostly for small molecules on silicon and metals, r²SCAN+rVV10's energy from the gas was off by 0.38 eV on average (70% of their mean size), and too low in 16. Against seven measured activation energies of eliminations from silanes, halodisilanes and germanes in the gas, r²SCAN+rVV10 with zero-point terms was off by 0.18 eV on average (8%), and missed our mark on the changes between like reactions (0.28 eV off, or about 100% of their mean size). On those molecules ωB97M-V (7%) and CCSD(T) (5%) met our marks. The highest step of one atom's removal didn't predict the measured activation energies of eight whole etches of Si and SiO₂, and missed our mark. Three of those, all by halogens or their atoms, had a stage for which no path to a stable product was found, and the other five were off by 0.8 eV on average (about 80%). These checks, and any counts of repeated searches, are from calculations in our DFT code, another code. The quickest 26 of 28 steps that were searched afresh in both codes had the same sort of outcome, though in one a search found only a part of the path. Their r²SCAN+rVV10 barriers and other energies differed by a mean 0.018 eV (under 2%), and by at most 0.05 eV but for two reaction energies (0.13 and 0.28 eV), whose searches probably found different products. The other 2 weren't compared. RPBE has no dispersion term, so can put a state that dispersion binds, as it does a large adsorbed molecule, far too high. The methods' agreement is therefore also counted without it. A value “on a cluster” is a hybrid's on the slab, corrected to the named method on a cluster that is cut from it, and so isn't independent of that hybrid's."], "members": [{"member": "HCl", "note": "Its own record lists a doubt.", "r²SCAN+rVV10": 1.21, "HSE06-D3(BJ)": 1.35, "rev-vdW-DF2": 1.12, "RPBE": 1.5, "ωB97M-V on a cluster": 1.42}, {"member": "HF", "note": "Its own record lists a doubt.", "r²SCAN+rVV10": 1.56, "HSE06-D3(BJ)": 1.73, "rev-vdW-DF2": 1.46, "RPBE": 1.72, "ωB97M-V on a cluster": 1.72}, {"member": "H₂O", "note": "Its own record lists a doubt.", "r²SCAN+rVV10": 1.54, "HSE06-D3(BJ)": 1.57, "rev-vdW-DF2": 1.46, "RPBE": 1.8, "ωB97M-V on a cluster": 1.6}], "agreement": {"margin": 0.03, "all methods but RPBE and ωB97M-V on a cluster": {"on_each_member's_sign": {"agree": 3, "disagree": 0}, "on_each_pair's_order": {"agree": 2, "disagree": 0, "too_close_to_tell": 1}}, "all methods": {"on_each_member's_sign": {"agree": 3, "disagree": 0}, "on_each_pair's_order": {"agree": 2, "disagree": 1}}, "HSE06-D3(BJ) against r²SCAN+rVV10": {"on_each_member's_sign": {"agree": 3, "disagree": 0}, "on_each_pair's_order": {"agree": 2, "disagree": 0, "too_close_to_tell": 1}, "mean_difference": 0.113, "mean_absolute_difference_as_percent_of_the_mean_size": 7.9, "mean_absolute_difference_in_changes_between_members_as_percent_of_their_mean_size": 40.0}, "rev-vdW-DF2 against r²SCAN+rVV10": {"on_each_member's_sign": {"agree": 3, "disagree": 0}, "on_each_pair's_order": {"agree": 2, "disagree": 0, "too_close_to_tell": 1}, "mean_difference": -0.09, "mean_absolute_difference_as_percent_of_the_mean_size": 6.3, "mean_absolute_difference_in_changes_between_members_as_percent_of_their_mean_size": 5.7}, "RPBE against r²SCAN+rVV10": {"on_each_member's_sign": {"agree": 3, "disagree": 0}, "on_each_pair's_order": {"agree": 2, "disagree": 0, "too_close_to_tell": 1}, "mean_difference": 0.237, "mean_absolute_difference_as_percent_of_the_mean_size": 16.5, "mean_absolute_difference_in_changes_between_members_as_percent_of_their_mean_size": 37.1}, "ωB97M-V on a cluster against r²SCAN+rVV10": {"on_each_member's_sign": {"agree": 3, "disagree": 0}, "on_each_pair's_order": {"agree": 2, "disagree": 0, "too_close_to_tell": 1}, "mean_difference": 0.143, "mean_absolute_difference_as_percent_of_the_mean_size": 10.0, "mean_absolute_difference_in_changes_between_members_as_percent_of_their_mean_size": 42.9}}}, {"quantity": "the largest rise on the whole way from the reactants to the products, any desorption included, in eV", "methods_and_checks": ["Plane-wave PAW DFT on slabs in VASP 6.6.1, with no zero-point terms. A learned potential proposed the structures, r²SCAN+rVV10 converged them, and any other method is a single point on those. Where 17 saddles from the same search were set against experiments, mostly for small molecules on silicon and metals, r²SCAN+rVV10's energy from the gas was off by 0.38 eV on average (70% of their mean size), and too low in 16. Against seven measured activation energies of eliminations from silanes, halodisilanes and germanes in the gas, r²SCAN+rVV10 with zero-point terms was off by 0.18 eV on average (8%), and missed our mark on the changes between like reactions (0.28 eV off, or about 100% of their mean size). On those molecules ωB97M-V (7%) and CCSD(T) (5%) met our marks. The highest step of one atom's removal didn't predict the measured activation energies of eight whole etches of Si and SiO₂, and missed our mark. Three of those, all by halogens or their atoms, had a stage for which no path to a stable product was found, and the other five were off by 0.8 eV on average (about 80%). These checks, and any counts of repeated searches, are from calculations in our DFT code, another code. The quickest 26 of 28 steps that were searched afresh in both codes had the same sort of outcome, though in one a search found only a part of the path. Their r²SCAN+rVV10 barriers and other energies differed by a mean 0.018 eV (under 2%), and by at most 0.05 eV but for two reaction energies (0.13 and 0.28 eV), whose searches probably found different products. The other 2 weren't compared. RPBE has no dispersion term, so can put a state that dispersion binds, as it does a large adsorbed molecule, far too high. The methods' agreement is therefore also counted without it. A value “on a cluster” is a hybrid's on the slab, corrected to the named method on a cluster that is cut from it, and so isn't independent of that hybrid's."], "members": [{"member": "HCl", "note": "Its own record lists a doubt.", "r²SCAN+rVV10": 1.21, "HSE06-D3(BJ)": 1.35, "rev-vdW-DF2": 1.12, "RPBE": 1.56, "ωB97M-V on a cluster": 1.42}, {"member": "HF", "note": "Its own record lists a doubt.", "r²SCAN+rVV10": 1.56, "HSE06-D3(BJ)": 1.73, "rev-vdW-DF2": 1.46, "RPBE": 1.72, "ωB97M-V on a cluster": 1.72}, {"member": "H₂O", "note": "Its own record lists a doubt.", "r²SCAN+rVV10": 1.54, "HSE06-D3(BJ)": 1.57, "rev-vdW-DF2": 1.46, "RPBE": 1.86, "ωB97M-V on a cluster": 1.6}], "agreement": {"margin": 0.03, "all methods but RPBE and ωB97M-V on a cluster": {"on_each_member's_sign": {"agree": 3, "disagree": 0}, "on_each_pair's_order": {"agree": 2, "disagree": 0, "too_close_to_tell": 1}}, "all methods": {"on_each_member's_sign": {"agree": 3, "disagree": 0}, "on_each_pair's_order": {"agree": 2, "disagree": 1}}, "HSE06-D3(BJ) against r²SCAN+rVV10": {"on_each_member's_sign": {"agree": 3, "disagree": 0}, "on_each_pair's_order": {"agree": 2, "disagree": 0, "too_close_to_tell": 1}, "mean_difference": 0.113, "mean_absolute_difference_as_percent_of_the_mean_size": 7.9, "mean_absolute_difference_in_changes_between_members_as_percent_of_their_mean_size": 40.0}, "rev-vdW-DF2 against r²SCAN+rVV10": {"on_each_member's_sign": {"agree": 3, "disagree": 0}, "on_each_pair's_order": {"agree": 2, "disagree": 0, "too_close_to_tell": 1}, "mean_difference": -0.09, "mean_absolute_difference_as_percent_of_the_mean_size": 6.3, "mean_absolute_difference_in_changes_between_members_as_percent_of_their_mean_size": 5.7}, "RPBE against r²SCAN+rVV10": {"on_each_member's_sign": {"agree": 3, "disagree": 0}, "on_each_pair's_order": {"agree": 2, "disagree": 0, "too_close_to_tell": 1}, "mean_difference": 0.277, "mean_absolute_difference_as_percent_of_the_mean_size": 19.3, "mean_absolute_difference_in_changes_between_members_as_percent_of_their_mean_size": 54.3}, "ωB97M-V on a cluster against r²SCAN+rVV10": {"on_each_member's_sign": {"agree": 3, "disagree": 0}, "on_each_pair's_order": {"agree": 2, "disagree": 0, "too_close_to_tell": 1}, "mean_difference": 0.143, "mean_absolute_difference_as_percent_of_the_mean_size": 10.0, "mean_absolute_difference_in_changes_between_members_as_percent_of_their_mean_size": 42.9}}}, {"quantity": "the saddle's energy from the gas, in eV", "methods_and_checks": ["Plane-wave PAW DFT on slabs in VASP 6.6.1, with no zero-point terms. A learned potential proposed the structures, r²SCAN+rVV10 converged them, and any other method is a single point on those. Where 17 saddles from the same search were set against experiments, mostly for small molecules on silicon and metals, r²SCAN+rVV10's energy from the gas was off by 0.38 eV on average (70% of their mean size), and too low in 16. Against seven measured activation energies of eliminations from silanes, halodisilanes and germanes in the gas, r²SCAN+rVV10 with zero-point terms was off by 0.18 eV on average (8%), and missed our mark on the changes between like reactions (0.28 eV off, or about 100% of their mean size). On those molecules ωB97M-V (7%) and CCSD(T) (5%) met our marks. The highest step of one atom's removal didn't predict the measured activation energies of eight whole etches of Si and SiO₂, and missed our mark. Three of those, all by halogens or their atoms, had a stage for which no path to a stable product was found, and the other five were off by 0.8 eV on average (about 80%). These checks, and any counts of repeated searches, are from calculations in our DFT code, another code. The quickest 26 of 28 steps that were searched afresh in both codes had the same sort of outcome, though in one a search found only a part of the path. Their r²SCAN+rVV10 barriers and other energies differed by a mean 0.018 eV (under 2%), and by at most 0.05 eV but for two reaction energies (0.13 and 0.28 eV), whose searches probably found different products. The other 2 weren't compared. RPBE has no dispersion term, so can put a state that dispersion binds, as it does a large adsorbed molecule, far too high. The methods' agreement is therefore also counted without it. A value “on a cluster” is a hybrid's on the slab, corrected to the named method on a cluster that is cut from it, and so isn't independent of that hybrid's."], "members": [{"member": "HCl", "note": "Its own record lists a doubt.", "r²SCAN+rVV10": 1.05, "HSE06-D3(BJ)": 1.17, "rev-vdW-DF2": 0.96, "RPBE": 1.56, "ωB97M-V on a cluster": 1.28}, {"member": "HF", "note": "Its own record lists a doubt.", "r²SCAN+rVV10": 1.36, "HSE06-D3(BJ)": 1.56, "rev-vdW-DF2": 1.28, "RPBE": 1.72, "ωB97M-V on a cluster": 1.58}, {"member": "H₂O", "note": "Its own record lists a doubt.", "r²SCAN+rVV10": 1.33, "HSE06-D3(BJ)": 1.38, "rev-vdW-DF2": 1.28, "RPBE": 1.86, "ωB97M-V on a cluster": 1.43}], "agreement": {"margin": 0.03, "all methods but RPBE and ωB97M-V on a cluster": {"on_each_member's_sign": {"agree": 3, "disagree": 0}, "on_each_pair's_order": {"agree": 2, "disagree": 0, "too_close_to_tell": 1}}, "all methods": {"on_each_member's_sign": {"agree": 3, "disagree": 0}, "on_each_pair's_order": {"agree": 2, "disagree": 1}}, "HSE06-D3(BJ) against r²SCAN+rVV10": {"on_each_member's_sign": {"agree": 3, "disagree": 0}, "on_each_pair's_order": {"agree": 2, "disagree": 0, "too_close_to_tell": 1}, "mean_difference": 0.123, "mean_absolute_difference_as_percent_of_the_mean_size": 9.9, "mean_absolute_difference_in_changes_between_members_as_percent_of_their_mean_size": 48.4}, "rev-vdW-DF2 against r²SCAN+rVV10": {"on_each_member's_sign": {"agree": 3, "disagree": 0}, "on_each_pair's_order": {"agree": 2, "disagree": 0, "too_close_to_tell": 1}, "mean_difference": -0.0733, "mean_absolute_difference_as_percent_of_the_mean_size": 5.9, "mean_absolute_difference_in_changes_between_members_as_percent_of_their_mean_size": 12.9}, "RPBE against r²SCAN+rVV10": {"on_each_member's_sign": {"agree": 3, "disagree": 0}, "on_each_pair's_order": {"agree": 2, "disagree": 0, "too_close_to_tell": 1}, "mean_difference": 0.467, "mean_absolute_difference_as_percent_of_the_mean_size": 37.4, "mean_absolute_difference_in_changes_between_members_as_percent_of_their_mean_size": 54.8}, "ωB97M-V on a cluster against r²SCAN+rVV10": {"on_each_member's_sign": {"agree": 3, "disagree": 0}, "on_each_pair's_order": {"agree": 2, "disagree": 0, "too_close_to_tell": 1}, "mean_difference": 0.183, "mean_absolute_difference_as_percent_of_the_mean_size": 14.7, "mean_absolute_difference_in_changes_between_members_as_percent_of_their_mean_size": 41.9}}}, {"quantity": "the adsorption energy, in eV", "methods_and_checks": ["Plane-wave PAW DFT on slabs in VASP 6.6.1, with no zero-point terms. A learned potential proposed the structures, r²SCAN+rVV10 converged them, and any other method is a single point on those. Where 17 saddles from the same search were set against experiments, mostly for small molecules on silicon and metals, r²SCAN+rVV10's energy from the gas was off by 0.38 eV on average (70% of their mean size), and too low in 16. Against seven measured activation energies of eliminations from silanes, halodisilanes and germanes in the gas, r²SCAN+rVV10 with zero-point terms was off by 0.18 eV on average (8%), and missed our mark on the changes between like reactions (0.28 eV off, or about 100% of their mean size). On those molecules ωB97M-V (7%) and CCSD(T) (5%) met our marks. The highest step of one atom's removal didn't predict the measured activation energies of eight whole etches of Si and SiO₂, and missed our mark. Three of those, all by halogens or their atoms, had a stage for which no path to a stable product was found, and the other five were off by 0.8 eV on average (about 80%). These checks, and any counts of repeated searches, are from calculations in our DFT code, another code. The quickest 26 of 28 steps that were searched afresh in both codes had the same sort of outcome, though in one a search found only a part of the path. Their r²SCAN+rVV10 barriers and other energies differed by a mean 0.018 eV (under 2%), and by at most 0.05 eV but for two reaction energies (0.13 and 0.28 eV), whose searches probably found different products. The other 2 weren't compared. RPBE has no dispersion term, so can put a state that dispersion binds, as it does a large adsorbed molecule, far too high. The methods' agreement is therefore also counted without it. A value “on a cluster” is a hybrid's on the slab, corrected to the named method on a cluster that is cut from it, and so isn't independent of that hybrid's."], "members": [{"member": "HCl", "note": "Its own record lists a doubt.", "r²SCAN+rVV10": -0.16, "HSE06-D3(BJ)": -0.18, "rev-vdW-DF2": -0.16, "RPBE": 0.06, "ωB97M-V on a cluster": -0.14}, {"member": "HF", "note": "Its own record lists a doubt.", "r²SCAN+rVV10": -0.2, "HSE06-D3(BJ)": -0.17, "rev-vdW-DF2": -0.17, "RPBE": 0.01, "ωB97M-V on a cluster": -0.15}, {"member": "H₂O", "note": "Its own record lists a doubt.", "r²SCAN+rVV10": -0.21, "HSE06-D3(BJ)": -0.18, "rev-vdW-DF2": -0.18, "RPBE": 0.06, "ωB97M-V on a cluster": -0.18}], "agreement": {"margin": 0.03, "all methods but RPBE and ωB97M-V on a cluster": {"on_each_member's_sign": {"agree": 3, "disagree": 0}, "on_each_pair's_order": {"agree": 0, "disagree": 0, "too_close_to_tell": 3}}, "all methods": {"on_each_member's_sign": {"agree": 0, "disagree": 2, "too_close_to_tell": 1}, "on_each_pair's_order": {"agree": 0, "disagree": 0, "too_close_to_tell": 3}}, "HSE06-D3(BJ) against r²SCAN+rVV10": {"on_each_member's_sign": {"agree": 3, "disagree": 0}, "on_each_pair's_order": {"agree": 0, "disagree": 0, "too_close_to_tell": 3}, "mean_difference": 0.0133, "mean_absolute_difference_as_percent_of_the_mean_size": 14.0, "mean_absolute_difference_in_changes_between_members_as_percent_of_their_mean_size": 100.0}, "rev-vdW-DF2 against r²SCAN+rVV10": {"on_each_member's_sign": {"agree": 3, "disagree": 0}, "on_each_pair's_order": {"agree": 0, "disagree": 0, "too_close_to_tell": 3}, "mean_difference": 0.02, "mean_absolute_difference_as_percent_of_the_mean_size": 10.5, "mean_absolute_difference_in_changes_between_members_as_percent_of_their_mean_size": 60.0}, "RPBE against r²SCAN+rVV10": {"on_each_member's_sign": {"agree": 0, "disagree": 2, "too_close_to_tell": 1}, "on_each_pair's_order": {"agree": 1, "disagree": 0, "too_close_to_tell": 2}, "mean_difference": 0.233, "mean_absolute_difference_as_percent_of_the_mean_size": 122.8, "mean_absolute_difference_in_changes_between_members_as_percent_of_their_mean_size": 120.0}, "ωB97M-V on a cluster against r²SCAN+rVV10": {"on_each_member's_sign": {"agree": 3, "disagree": 0}, "on_each_pair's_order": {"agree": 1, "disagree": 0, "too_close_to_tell": 2}, "mean_difference": 0.0333, "mean_absolute_difference_as_percent_of_the_mean_size": 17.5, "mean_absolute_difference_in_changes_between_members_as_percent_of_their_mean_size": 60.0}}}, {"quantity": "the reaction energy, in eV", "methods_and_checks": ["Plane-wave PAW DFT on slabs in VASP 6.6.1, with no zero-point terms. A learned potential proposed the structures, r²SCAN+rVV10 converged them, and any other method is a single point on those. Where 17 saddles from the same search were set against experiments, mostly for small molecules on silicon and metals, r²SCAN+rVV10's energy from the gas was off by 0.38 eV on average (70% of their mean size), and too low in 16. Against seven measured activation energies of eliminations from silanes, halodisilanes and germanes in the gas, r²SCAN+rVV10 with zero-point terms was off by 0.18 eV on average (8%), and missed our mark on the changes between like reactions (0.28 eV off, or about 100% of their mean size). On those molecules ωB97M-V (7%) and CCSD(T) (5%) met our marks. The highest step of one atom's removal didn't predict the measured activation energies of eight whole etches of Si and SiO₂, and missed our mark. Three of those, all by halogens or their atoms, had a stage for which no path to a stable product was found, and the other five were off by 0.8 eV on average (about 80%). These checks, and any counts of repeated searches, are from calculations in our DFT code, another code. The quickest 26 of 28 steps that were searched afresh in both codes had the same sort of outcome, though in one a search found only a part of the path. Their r²SCAN+rVV10 barriers and other energies differed by a mean 0.018 eV (under 2%), and by at most 0.05 eV but for two reaction energies (0.13 and 0.28 eV), whose searches probably found different products. The other 2 weren't compared. RPBE has no dispersion term, so can put a state that dispersion binds, as it does a large adsorbed molecule, far too high. The methods' agreement is therefore also counted without it. A value “on a cluster” is a hybrid's on the slab, corrected to the named method on a cluster that is cut from it, and so isn't independent of that hybrid's."], "members": [{"member": "HCl", "note": "Its own record lists a doubt.", "r²SCAN+rVV10": -0.69, "HSE06-D3(BJ)": -0.68, "rev-vdW-DF2": -0.63, "RPBE": 0.08, "ωB97M-V on a cluster": -0.81}, {"member": "HF", "note": "Its own record lists a doubt.", "r²SCAN+rVV10": -1.2, "HSE06-D3(BJ)": -1.02, "rev-vdW-DF2": -1.06, "RPBE": -0.57, "ωB97M-V on a cluster": -1.27}, {"member": "H₂O", "note": "Its own record lists a doubt.", "r²SCAN+rVV10": -0.71, "HSE06-D3(BJ)": -0.58, "rev-vdW-DF2": -0.6, "RPBE": 0.01, "ωB97M-V on a cluster": -0.8}], "agreement": {"margin": 0.03, "all methods but RPBE and ωB97M-V on a cluster": {"on_each_member's_sign": {"agree": 3, "disagree": 0}, "on_each_pair's_order": {"agree": 2, "disagree": 0, "too_close_to_tell": 1}}, "all methods": {"on_each_member's_sign": {"agree": 1, "disagree": 1, "too_close_to_tell": 1}, "on_each_pair's_order": {"agree": 2, "disagree": 1}}, "HSE06-D3(BJ) against r²SCAN+rVV10": {"on_each_member's_sign": {"agree": 3, "disagree": 0}, "on_each_pair's_order": {"agree": 2, "disagree": 0, "too_close_to_tell": 1}, "mean_difference": 0.107, "mean_absolute_difference_as_percent_of_the_mean_size": 12.3, "mean_absolute_difference_in_changes_between_members_as_percent_of_their_mean_size": 33.3}, "rev-vdW-DF2 against r²SCAN+rVV10": {"on_each_member's_sign": {"agree": 3, "disagree": 0}, "on_each_pair's_order": {"agree": 2, "disagree": 0, "too_close_to_tell": 1}, "mean_difference": 0.103, "mean_absolute_difference_as_percent_of_the_mean_size": 11.9, "mean_absolute_difference_in_changes_between_members_as_percent_of_their_mean_size": 15.7}, "RPBE against r²SCAN+rVV10": {"on_each_member's_sign": {"agree": 1, "disagree": 1, "too_close_to_tell": 1}, "on_each_pair's_order": {"agree": 2, "disagree": 0, "too_close_to_tell": 1}, "mean_difference": 0.707, "mean_absolute_difference_as_percent_of_the_mean_size": 81.5, "mean_absolute_difference_in_changes_between_members_as_percent_of_their_mean_size": 27.5}, "ωB97M-V on a cluster against r²SCAN+rVV10": {"on_each_member's_sign": {"agree": 3, "disagree": 0}, "on_each_pair's_order": {"agree": 2, "disagree": 0, "too_close_to_tell": 1}, "mean_difference": -0.0933, "mean_absolute_difference_as_percent_of_the_mean_size": 10.8, "mean_absolute_difference_in_changes_between_members_as_percent_of_their_mean_size": 9.8}}}]}